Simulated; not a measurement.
{"formula": "Mg3CrN4", "space_group": "Pmn2_1", "property": "band gap", "method": {"name": "HSE06, without phonons or spin–orbit coupling, but for the values that name the coupling", "program": "dft", "known_error": "In our tests on eight compounds of Cr, Fe, Co or Ni without moments, HSE06's gap was always wider than the measured one, by 0.5 to 2.3 eV, about as much as it lay above plain r²SCAN's."}, "notes": ["Coordinates of k are in the reciprocal axes of the conventional cell."], "values": {"band_gap_eV": 2.91, "gap_type": "indirect", "valence_top_at": "zone-boundary point k = (0, 0.5, 0)", "conduction_bottom_at": "zone-boundary point k = (0.5, 0.5, 0.5)", "least_direct_gap_eV": 3.06, "least_direct_gap_at": "zone-boundary point k = (0.5, 0, 0.5)", "band_gap_with_spin_orbit_eV": 2.91}, "structure": {"cell": {"a": 6.556, "b": 5.678, "c": 5.147}, "sites": [["Mg", "2a", 0, 0.1525, 0], ["Mg", "4b", 0.247, 0.3282, 0.4983], ["Cr", "2a", 0, 0.8259, 0.4885], ["N", "2a", 0, 0.1176, 0.5916], ["N", "2a", 0, 0.8214, 0.1561], ["N", "4b", 0.2215, 0.6821, 0.5934]], "relaxed_in": "r²SCAN", "starting_structure": "a calculated one from the Alexandria database"}, "ground_state": {"method": "r²SCAN", "program": "dft", "energy_above_hull_meV_per_atom": 0, "band_gap_eV": 2.03, "magnetic_order": "none"}, "notes_on_the_results": {"notes": ["Spin–orbit coupling doesn't change the gap in r²SCAN on this structure, and so is taken not to change HSE06's."]}, "run_times": {"this_property": ["HSE06 single point with band energies (16 atoms, 54 k-points, bands at 8 k-points): 28 s on 16 vCPUs (AMD EPYC).", "r²SCAN+SOC single point with band energies (16 atoms, 48 k-points, with a search for the band edges over many further k-points): 32 s on 16 vCPUs (AMD EPYC).", "Together these used 16 vCPU-minutes.", "Of these, the runs added for a study of the band edges with spin–orbit coupling (methods run: r²SCAN+SOC) used 8.5 vCPU-minutes.", "A calculation may also rest on runs that weren't added for it."]}}